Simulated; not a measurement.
{"formula": "ScNi2", "space_group": "Fd-3m", "property": "relaxed structure and ground state", "method": {"name": "rVV10", "program": "VASP 6.6.1", "in_general": "The crystal is relaxed with density functional theory in VASP, a plane-wave PAW code, using rVV10, a nonlocal van der Waals functional, with spin. DFT starts from a learned potential's guess (PET-MAD or PET-OMat) where that lies near the starting structure, and from the starting structure too where the guess goes far. A few collinear magnetic orders are tried wherever a moment survives, and the relaxation keeps the starting symmetry unless such an order lowers it. All this is at 0 K, for perfectly ordered crystals, without zero-point energy, spin–orbit coupling or a Hubbard U. VASP gives the energies, forces and stresses, and our own optimiser moves the atoms and the cell, with the stress corrected for the finite cutoff."}, "structure": {"origin_choice": 2, "cell": {"a": 6.934}, "sites": [["Sc", "8a", 0.125, 0.125, 0.125], ["Ni", "16d", 0.5, 0.5, 0.5]], "relaxed_in": "rVV10", "starting_structure": "a measured one from the Crystallography Open Database", "before_relaxation": {"space_group": "Fd-3m", "origin_choice": 2, "cell": {"a": 6.906}, "sites": [["Sc", "8a", 0.125, 0.125, 0.125], ["Ni", "16d", 0.5, 0.5, 0.5]]}}, "values": {"volume_Å3_per_atom": 13.89, "density_g_per_cm3": 6.47, "formation_energy_eV_per_atom": -0.527, "band_gap_eV": 0.0, "magnetic_order": "none"}, "measured": ["Measured at an unlisted temperature: a = 6.906 Å (Izvestiya Akademii Nauk SSSR, Metally, page 203, 1984; COD 1522484). The relaxed volume is 1.2% larger."], "notes_on_the_results": {"notes": ["Relaxed ScNi₂: space group Fd-3m, 6 atoms in the primitive cell, 13.89 Å³ per atom, 6.47 g/cm³", "Neighbours: Sc has 12 Ni at 2.87 Å and 4 Sc at 3.00 Å. Ni has 6 Ni at 2.45 Å and 6 Sc at 2.87 Å [icosahedron].", "Formation energy: −0.527 eV per atom, from hcp Sc (space group P6_3/mmc) and ferromagnetic fcc Ni (space group Fm-3m).", "Magnetism: no moments. No lower state came from starting with parallel spins.", "Band gap (rVV10): none, so it is a metal. The density of states at the Fermi level, averaged over about 0.1 eV, is 0.73 per eV per atom."]}, "run_times": {"this_calculation": ["VASP, rVV10 single point, 5 runs (6 atoms): from 41 s (7×7×7 k-mesh, light settings) to 91 s (8×8×8 k-mesh) on 16 vCPUs, summing to 5.6 min.", "The learned potential PET-OMat, finite-difference Hessian to precondition DFT's relaxation (6 atoms): 10 s on 4 vCPUs (AMD EPYC).", "VASP, rVV10 relaxation (6 atoms, 6×6×6 k-mesh, 3 steps): 2.0 min on 16 vCPUs (Intel Xeon).", "VASP, rVV10 single point with band energies (6 atoms, 8×8×8 k-mesh, bands at 68 k-points): 2.7 min on 16 vCPUs (AMD EPYC).", "Together these used 2.8 vCPU-hours."]}}